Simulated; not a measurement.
{"film": "amorphous In–Zn oxide (In:Zn = 1:2)", "defect": "one added H", "method": "Plane-wave PAW DFT in VASP 6.6.1, with the potentials In_d, Ga_d_GW, Zn, O and H, at 450 eV, in a periodic amorphous cell of about 72 metal atoms, made self-consistent at the one k-point (¼, ¼, ¼). Each run begins with a rough one in PBEsol, which in a charged cell gives a BRMIX warning, as it starts from neutral atoms. Every run is a single point at a structure that r²SCAN relaxed in our DFT code, in a cell that a learned potential had quenched. A defect's structure is a minimum from a search about one site. It needn't be the lowest there, nor its charge the stable one. The cell has one defect for about 100 O, and a uniform background cancels any charge. Its O are matched to the perfect film's by the least movement, which also names any vacant site, and a distance from the defect is from the nearest of that site and its H. r²SCAN and LAK are meta-GGAs, and HSE06 is a screened hybrid. A quadrupole coupling, as NMR sees it, is C_Q = eQV_zz/h, where V_zz is the largest principal value in size of the electric field gradient at the nucleus, with the atoms at rest and no spin. η is that tensor's asymmetry, from 0 to 1, and near 1 the sign of C_Q means little. Q is 2.85783 for ²H, −25.58 for ¹⁷O, 772 for ¹¹⁵In, 107 for ⁷¹Ga and 122 for ⁶⁷Zn, in mb (Pyykkö, Mol. Phys. 116, 1328, 2018), the last good to 8%. The cores are frozen, so their polarisation is left out. The atoms described are any H, any hydroxyl's O, the nearest metal to any H on metal and, where electrons are trapped, the nearby metal or pair of metals whose spheres gain most s electrons in r²SCAN. Beside an H, those must also match the metals that hold the electrons in our DFT code. If that leaves no O or no metal, the most changed one is added, which is that within 4 Å whose 1s level the defect moves most, up or down. In, Ga and Zn count as bonded to O within 2.65, 2.35 and 2.5 Å, and to H within 2.45, 2.2 and 2.25, and H to O within 1.3.", "film's_making": "The film is modelled by 7 cubic, periodic and stoichiometric cells of 156 atoms, with no surface and no hydrogen of their own. A learned potential cooled each from a melt, at 10 K/ps from 1,900 to 700 K, at no pressure. 1 more of this film's cells was dropped for beginning to crystallise. r²SCAN relaxed the cells to zero pressure, though a cube keeps a shear stress of about 1 GPa, and aged them: it put a vacancy (neutral, and +2) or a proton at each O, or a hydride beside each metal atom, relaxed, undid that and relaxed again, and kept any form that was over 0.04 eV lower with no O–O or metal–metal bond. A wider search can still find lower ones. A sputtered or ALD film isn't made so, and its structure may differ.", "known_errors": "Against PySCF's r²SCAN with all electrons in 11 small molecules, the gradients at In, Ga and Zn were on average 10 to 12% too small with the usual potentials, and 2 to 4% with semicore ones, which free the next s and p shells. With either they were about 4% too small at O, and 3% too large at H. In four cells of amorphous InGaZnO₄, semicore potentials raised In's by 10%, Ga's by 9% and Zn's by 4%. No value here is corrected for that. In five defects' cells with the usual potentials, a cutoff of 600 eV or four k-points moved an element's in r²SCAN by under 1% on average. No larger cell was tried, and no second code has repeated a film.", "lab_check": "Against seven measured couplings of Zn, Ga and O in crystalline oxides and hydroxides, r²SCAN's median miss was 20%, which misses our bar of 15%, LAK's 20% and HSE06's 18%. r²SCAN's were 20 to 26% too small at three Ga, 43% at the one Zn, and up to 17% too large at three O. With semicore potentials, which we tried afterwards, its median miss was 18%. We found none at In or H, or in a film.", "series": "Quadrupole couplings: added H atoms in amorphous In–Zn oxide (In:Zn = 1:2)", "cell": {"name": "cell 6, site 146", "atoms_with_no_defect": "In24 Zn48 O84", "side_Å": 12.61, "film's_density_g/cm³": 6.17}, "charge": "+1", "hydrogen_is": "a hydroxyl", "atoms_within_4_Å_of_the_defect_or_described_below,_by_their_numbers_in_this_cell,_xyz_in_Å": "H 156: 0.00 0.00 0.00; O 93: -0.51 -0.65 -0.52; O 84: -0.21 2.10 0.74; O 143: 1.39 -1.08 1.41; In 18: -0.87 0.65 -2.22; In 9: 0.57 0.72 2.32; In 19: 1.20 -2.24 -0.35; In 15: -2.62 -0.53 0.47; O 151: 1.25 0.88 -2.27; O 73: -1.51 0.12 2.28; O 153: -2.86 -0.31 -1.75; O 117: -3.04 1.70 0.36; In 3: 0.46 3.42 -0.64; O 116: -0.99 2.79 -2.12; In 17: -1.97 2.34 2.09; O 86: 1.67 -2.39 -2.36; O 146: -0.08 -3.82 0.18; O 128: -2.71 -2.72 0.05; O 120: 2.17 2.02 2.53; Zn 67: 2.19 -0.71 -3.18; Zn 45: 3.38 -1.30 1.61; Zn 60: -1.39 -3.53 -1.24", "about_this_form": ["The film doesn't go back once this defect is undone, so its changes include a lasting rearrangement."], "nuclei": [{"nucleus": "²H of atom 156", "is": "a hydroxyl's H", "neighbours_(and_how_many_O_each_metal_has)": "nearest O at 0.970 and 2.24 Å; its O has In at 2.17 Å (5 O), In at 2.33 Å (6 O), In at 2.34 Å (5 O)", "C_Q_MHz": {"r²SCAN": 0.286, "LAK": 0.286, "HSE06": 0.289}, "η": {"r²SCAN": 0.01, "LAK": 0.01, "HSE06": 0.01}}, {"nucleus": "¹⁷O of atom 93", "is": "a hydroxyl's O", "neighbours_(and_how_many_O_each_metal_has)": "In at 2.17 Å (5 O), In at 2.33 Å (6 O), In at 2.34 Å (5 O); H at 0.970 Å", "from_the_defect_Å": 0.97, "in_the_perfect_film": "In at 2.07 Å (5 O), In at 2.16 Å (5 O), In at 2.19 Å (6 O)", "moved_from_there_Å": 0.09, "in_the_perfect_film_in_r²SCAN": {"C_Q_MHz": 4.61, "η": 0.32}, "C_Q_MHz": {"r²SCAN": -5.25, "LAK": -5.63, "HSE06": -5.19}, "η": {"r²SCAN": 0.27, "LAK": 0.22, "HSE06": 0.29}}, {"nucleus": "¹¹⁵In of atom 18", "is": "the most changed metal within 4 Å", "neighbours": "O at 2.05, 2.13, 2.14, 2.17 and 2.26 Å; nearest metal Zn at 3.18 Å", "from_the_defect_Å": 2.47, "in_the_perfect_film": "O at 2.07, 2.08, 2.13, 2.15 and 2.31 Å; nearest metal Zn at 3.29 Å", "moved_from_there_Å": 0.2, "in_the_perfect_film_in_r²SCAN": {"C_Q_MHz": -190, "η": 0.94}, "C_Q_MHz": {"r²SCAN": 122, "LAK": 119, "HSE06": 128}, "η": {"r²SCAN": 0.76, "LAK": 0.77, "HSE06": 0.78}}], "other_atoms_within_4_Å": {"columns": "the atom (and its neighbours), its distance from the defect in Å, C_Q in MHz in the perfect film in r²SCAN, the same here in r²SCAN, LAK and HSE06, and η here in r²SCAN", "rows": ["O 84 (In3, was In2Zn2) 2.24 -2.76 5.06 4.77 5.31 0.79", "O 143 (In3Zn) 2.26 -1.92 -2.51 -2.30 -2.67 0.44", "In 9 (6 O, was 5 O) 2.49 293 -184 -182 -195 0.88", "In 19 (5 O) 2.57 -180 -197 -196 -211 0.98", "In 15 (6 O) 2.71 -148 150 148 159 0.96", "O 151 (In2Zn) 2.74 -4.04 -3.79 -3.46 -4.11 0.96", "O 73 (In4) 2.74 2.08 -1.83 -1.71 -1.97 0.73", "O 153 (In2Zn2) 3.37 -2.13 -1.92 -1.84 -1.99 0.93", "O 117 (In2Zn2) 3.50 0.78 1.16 -1.04 1.29 0.88", "In 3 (4 O, was 5 O) 3.50 254 -310 -306 -330 0.15", "O 116 (In2Zn2) 3.64 1.82 1.88 1.83 1.96 0.55", "In 17 (6 O) 3.70 -135 176 174 186 0.69", "O 86 (InZn2) 3.75 3.56 3.97 3.67 4.16 0.27", "O 146 (In2Zn2) 3.83 2.88 2.89 2.64 3.10 0.92", "O 128 (In2Zn2) 3.84 2.00 2.15 2.06 2.31 0.49", "O 120 (InZn3) 3.90 2.19 2.40 2.22 2.50 0.75", "Zn 67 (4 O) 3.92 -24.2 -24.6 -24.9 -25.8 0.29", "Zn 45 (4 O) 3.96 -19.1 -20.4 -20.7 -21.5 0.90", "Zn 60 (4 O) 3.99 21.3 22.3 22.6 22.6 0.80"]}, "run_times": ["r²SCAN ground state, with core levels and field gradients, in VASP, 2 runs (156 to 157 atoms): 397 to 531 s each on 16 vCPUs (AMD EPYC).", "LAK ground state, with core levels and field gradients, in VASP (157 atoms): 499 s on 16 vCPUs (Intel Xeon).", "HSE06 ground state, with core levels and field gradients, in VASP (157 atoms): 2,420 s on 16 vCPUs (AMD EPYC)."]}